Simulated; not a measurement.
{"formula": "RuP3", "space_group": "P-1", "property": "electronic permittivity and Born charges", "method": {"name": "HSE06 perturbation theory, with the ions held, on the structure from r²SCAN", "program": "dft", "known_error": "In our tests of HSE06 on 19 crystals without moments, the electronic permittivity was typically 2% from the measured one, and at worst 35% too low."}, "notes": ["The indices and the reflectance, at normal incidence, hold well below the gap and above the vibrations, and the polarisability is by Clausius and Mossotti's relation. A single permittivity is a mean over directions, and the single index and the reflectance follow from the mean electronic permittivity. The principal indices are listed lowest first, and the birefringence is their spread.", "Tensors have x along a and y in the plane of a and b, and a Born tensor is that of the atom at its site's listed position, with a row for each direction of the field. An element's sites are numbered in the structure's order.", "The structure's stability wasn't tested in HSE06.", "The remaining notes are on the crystal's structure and ground state.", "The gap in r²SCAN is typically 20 to 30% too narrow, by our tests."], "caution": "Some of these results are doubtful; see the notes after them.", "structure": {"cell": {"a": 5.895, "b": 5.953, "c": 8.118, "alpha": 68.66, "beta": 70.26, "gamma": 72.78}, "sites": [["Ru", "2i", 0.2232, 0.3664, 0.0437], ["Ru", "2i", 0.2726, 0.0699, 0.6278], ["P", "2i", 0.1604, 0.7815, 0.3424], ["P", "2i", 0.1774, 0.6619, 0.7658], ["P", "2i", 0.1825, 0.0519, 0.9409], ["P", "2i", 0.3068, 0.4713, 0.5521], ["P", "2i", 0.3297, 0.0814, 0.3195], ["P", "2i", 0.3476, 0.6832, 0.0855]], "relaxed_in": "r²SCAN", "starting_structure": "a calculated one from the Materials Project"}, "values": {"electronic_permittivity": 14.0, "refractive_index": 3.75, "principal_refractive_indices": [3.649, 3.764, 3.822], "birefringence": 0.172, "reflectance_below_the_gap": 0.335, "electronic_polarisability_Å3_per_formula_unit": 11.9, "electronic_permittivity_tensor": [[13.5, 0.4, 0.1], [0.4, 14.0, -0.2], [0.1, -0.2, 14.6]], "born_charges_e": [{"site": "Ru1", "mean": -4.82, "tensor": [[-4.93, 1.09, -0.09], [0.87, -4.62, 0.65], [-0.27, 0.48, -4.92]]}, {"site": "Ru2", "mean": -5.06, "tensor": [[-5.24, -0.02, 0.26], [0.07, -4.5, -0.79], [0.38, -0.29, -5.45]]}, {"site": "P1", "mean": 0.82, "tensor": [[0.69, -0.28, -0.01], [-0.21, 0.65, 0.25], [0.28, -0.05, 1.12]]}, {"site": "P2", "mean": 2.41, "tensor": [[2.47, -0.33, 0], [-0.2, 2.47, 0.11], [0.34, 0.3, 2.3]]}, {"site": "P3", "mean": 1.38, "tensor": [[1.43, -0.24, -0.31], [-0.33, 1.23, -0.12], [-0.09, -0.31, 1.49]]}, {"site": "P4", "mean": 0.91, "tensor": [[0.95, 0.37, 0.05], [0.08, 0.96, -0.01], [0.01, -0.15, 0.81]]}, {"site": "P5", "mean": 2.81, "tensor": [[3.1, -0.16, 0.02], [0.12, 2.45, 0.07], [-0.37, 0.07, 2.88]]}, {"site": "P6", "mean": 1.56, "tensor": [[1.53, -0.43, 0.07], [-0.39, 1.36, -0.16], [-0.28, -0.04, 1.78]]}]}, "ground_state": {"method": "r²SCAN", "program": "dft", "energy_above_hull_meV_per_atom": 0, "magnetic_order": "none"}, "notes_on_the_results": {"notes": ["Where the gap without exact exchange is narrow or closed, as it is here, HSE06's electronic permittivity can be far off."]}, "run_times": {"this_property": ["HSE06 single point (16 atoms, 40 k-points): 22 s on 16 vCPUs (AMD EPYC).", "HSE06 DFPT permittivity and Born charges with their ground state (16 atoms, 40 k-points, 256-point k-mesh for the field's response in a reduced basis, 2×2×2 k-mesh for the exact exchange in that response): 66 min on 32 vCPUs (Intel Xeon).", "Together these used 35 vCPU-hours."]}}